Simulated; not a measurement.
{"formula": "Ba2PtZn7", "space_group": "P-4m2", "property": "optical response and colour of a metal", "method": {"name": "r²SCAN", "program": "dft", "known_error": "In our tests on 21 metals, its reflectance near 633 nm missed the measured one by 4 percentage points in the median, but by 19 to 28 in copper, TiN and AuAl₂, and in an earlier test by 38 in VN."}, "notes": ["The spectrum is that of independent particles, without local fields or spin–orbit coupling. The free electrons' damping isn't calculated, but taken as 0.1 eV. The transitions between bands are smeared by 0.1 eV, and their lifetimes, which would smooth peaks and dips, are left out.", "A reflectance is a flat surface's at normal incidence, and the colour is that of its mirror reflection in daylight. They and ε are means over polarisations. The film is free-standing and has that mean ε, and the sunlight is AM1.5G. The sphere is far smaller than the wavelength, and a value for a range is a mean over photon energy.", "The lowest plasmon is taken as the first energy at which ε₁ rises through zero with an ε₂ under 2, or under 5 if that zero is sharp. The strongest peak of energy loss can lie far higher. Over 8 eV ε₁ often grazes zero, so the plasmon can be many eV wide, and another zero could have counted. Its energy hasn't been tested against measurement."], "structure": {"cell": {"a": 4.474, "c": 10.78}, "sites": [["Ba", "2g", 0, 0.5, 0.2444], ["Pt", "1a", 0, 0, 0], ["Zn", "1b", 0.5, 0.5, 0], ["Zn", "1c", 0.5, 0.5, 0.5], ["Zn", "1d", 0, 0, 0.5], ["Zn", "2g", 0, 0.5, 0.6206], ["Zn", "2g", 0, 0.5, 0.8819]], "relaxed_in": "r²SCAN", "starting_structure": "a calculated one from the Alexandria database"}, "values": {"unscreened_plasma_energy_of_free_electrons_eV": 4.39, "least_unscreened_plasma_energy_over_polarisations_eV": 3.33, "polarisation_of_plasmon_and_onset": "across c", "lowest_plasmon_eV": 10.13, "interband_onset_eV": null, "reflectance_percent": {"450 nm": 60, "550 nm": 62, "633 nm": 66, "650 nm": 68}, "permittivity_at_633_nm": {"ε1": -10, "ε2": 14}, "interband_ε2": {"0.5 eV": 95, "0.75 eV": 56, "1 eV": 40, "1.25 eV": 27, "1.5 eV": 21, "2 eV": 13, "3 eV": 6.8, "5 eV": 4.9}, "plasmonic_quality_−ε1/ε2_at_633_nm": 0.76, "colour_CIELAB": {"L*": 83, "a*": 2, "b*": 3, "C*": 4}, "sunlight_absorbed_by_an_opaque_piece_percent": 31, "daylight_through_a_10_nm_film_percent": 31, "width_of_hyperbolic_range_eV": 0.0, "absorption_of_a_small_sphere_in_water_um2_per_um3": {"400 to 700 nm": 23, "700 to 1350 nm": 4.4}, "mean_interband_ε2_from_800_to_2500_nm": 44}, "ground_state": {"method": "r²SCAN", "program": "dft", "energy_above_hull_meV_per_atom": 91, "magnetic_order": "none"}, "notes_on_the_results": {"notes": ["The free electrons' plasma energy is 4.39 eV (4.8 across c and 3.3 along c). The plasmon is given for light polarised across c, where the crystal conducts best. With the transitions between bands, the lowest plasmon lies at 10.13 eV, where that polarisation's ε₁ rises through zero and ε₂, with the free electrons' part, is 0.95.", "For light polarised across c, the ε₂ of the transitions between bands is already over 1 at 0.3 eV, the lowest energy that is looked at, so no onset is given. A clear window, in which it stays under 1 just above the plasmon, is looked for only where the plasmon lies under 5 eV.", "At 633 nm, depending on the polarisation, it reflects 68% across c and 63% along c, a contrast of 4 points by the unrounded values.", "The absorption of a small sphere of it in water has no strong, clear peak between 0.5 and 5 eV, but rises to 104 μm² per μm³ by 5 eV. The sphere's plasmon needs ε₁ near −3.5 and a small ε₂.", "From 3.61 eV to 4.13 eV, ε₁ is negative for one polarisation and positive for another, and that is the widest of several such stretches. But to count as hyperbolic it has to be larger in size than ε₂ in both, and no such range is 0.05 eV wide. Within that stretch it comes nearest at 3.76 eV, where ε is −3.9 + 5.6i across c and 1.7 + 6.9i along c."]}, "run_times": {"this_property": ["r²SCAN single point with independent-particle optics (10 atoms, 294 k-points, 147-point k-mesh for the optics, 142 bands, k·p interpolation between the k-points): 2.8 min on 4 vCPUs (Intel Xeon)."]}}